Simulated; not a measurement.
{"formula": "Cs3RbMo2S8", "space_group": "P-3m1", "property": "refractive index and optical absorption", "method": {"name": "r²SCAN+rVV10 by independent particles, moved to HSE06's gap, without excitons, local fields, phonons or spin–orbit coupling", "program": "dft", "known_error": "In our tests on 54 crystals with direct gaps over 1.2 eV, it missed the refractive index measured below the gap by 3% on average, while Abbe numbers were about a quarter too high, and absorption near the edge was often only half the measured."}, "notes": ["The onsets share the error of HSE06's gap. In our tests on 150 semiconductors to which it gave 1 to 4 eV, HSE06 missed the measured gap by 0.3 eV on average, and was up to about 1 eV too narrow in ionic ones.", "The remaining notes are on the crystal's structure and ground state.", "The gap in r²SCAN+rVV10 is typically 20 to 30% too narrow, by our tests."], "caution": "The crystal's structure or ground state is in some doubt; see the notes after the results.", "values": {"refractive_index_at_long_wavelengths": 2.2, "electronic_permittivity": 4.82, "refractive_index_at_589_nm": 2.45, "refractive_index_at_589_nm_by_polarisation": {"across c": 2.43, "along c": 2.47}, "birefringence_at_long_wavelengths": 0.044, "birefringence_at_589_nm": 0.038, "abbe_number": null, "onset_of_direct_absorption_at_1_per_μm_eV": 2.77, "onset_above_band_gap_eV": 0.17, "onset_of_direct_absorption_at_10_per_μm_eV": 2.84, "direct_absorption_at_589_nm_per_μm": 0, "efficiency_of_an_ideal_solar_cell_0.5_μm_thick_by_direct_absorption_percent": 7.5}, "structure": {"cell": {"a": 7.4, "c": 10.088}, "sites": [["Cs", "1a", 0, 0, 0], ["Cs", "2d", "1/3", "2/3", 0.3517], ["Rb", "1b", 0, 0, 0.5], ["Mo", "2d", "1/3", "2/3", 0.7942], ["S", "2d", "1/3", "2/3", 1.0079], ["S", "6i", 0.173, 0.827, 0.7185]], "relaxed_in": "r²SCAN+rVV10", "starting_structure": "a calculated one from the Alexandria database"}, "ground_state": {"method": "r²SCAN+rVV10", "program": "dft", "energy_above_hull_meV_per_atom": 65, "magnetic_order": "none"}, "notes_on_the_results": {"notes": ["Every transition is moved up by 0.60 eV, which makes the least direct gap 2.65 eV, as in HSE06. The band gap in HSE06 is 2.60 eV, and without phonons nothing is absorbed between the two.", "The transition across r²SCAN+rVV10's least direct gap, at M, is forbidden or nearly so: its Kane energy 2|p|²/m is under 0.01 eV. The first transition at that point whose mean Kane energy is 1 eV or more lies 1.32 eV higher.", "The polarisations' onsets lie close together: their spread, from where one reaches 1 per μm to where all do, is 0.05 eV.", "Up to 10 eV, the mean ε₂, smoothed by 0.1 eV, has 5 peaks, of which the lowest in energy and the most prominent are 8.1 at 3.0 eV, 7.7 at 4.4 eV, 3.9 at 5.6 eV and 6.1 at 6.5 eV.", "The mean index rises by 0.3640 from 656 to 486 nm, for an Abbe number of 4.0, which doesn't count, since the crystal absorbs at or near those wavelengths.", "Sunlight (AM1.5G) offers 5.0 mA/cm² above the band gap of 2.60 eV, of which a film 500 nm thick on a mirror, with no reflection at its front, absorbs 3.6. With only the radiative loss of a perfect absorber with that gap, a film's efficiency would be 7.5%.", "The remaining notes are on the crystal's structure and ground state.", "The crystal's relaxation moved far from the starting structure."]}, "run_times": {"this_property": ["HSE06 single point with band energies (14 atoms, 18 k-points, bands at 2 k-points): 22 s on 16 vCPUs (Intel Xeon).", "r²SCAN+rVV10 single point with independent-particle optics (14 atoms, 36 k-points, 148 bands, k·p interpolation between the k-points): 70 s on 4 vCPUs (Intel Xeon).", "r²SCAN+rVV10 single point with independent-particle optics (14 atoms, 36 k-points, 1 k-point for the optics, 39 empty bands): 51 s on 4 vCPUs (Intel Xeon).", "Together these used 14 vCPU-minutes."]}}